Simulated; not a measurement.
{"formula": "InAlN2", "space_group": "Pmc2_1", "property": "lattice thermal conductivity", "of": {"temperature_K": 600}, "method": {"name": "the phonons' Boltzmann equation with three-phonon, four-phonon and isotope scattering, and wave-like tunnelling between branches, on forces from r²SCAN", "program": "The DFT code, phono3py 4.13 and FourPhonon 1.3, with our own scripts for the force constants", "known_error": "In our test of r²SCAN near 300 K on 44 crystals that are bonded in three dimensions, it lay typically 13% above single crystals' measured values and 50% above polycrystals', and one in ten was off by a factor of 2."}, "notes": ["The conductivity is the ordered model's. Scattering by disorder is left out, so the disordered alloy's may be several times lower, above all where it mixes unlike masses.", "The conductivity is a mean over directions, for the perfect lattice as it is at 0 K, whether or not that survives to this temperature.", "The force constants were fitted to the forces in 178 randomly displaced supercells, with Born charges found by perturbation theory with r²SCAN.", "The strongest bonds set the cubic forces' share, which says little of a loosely held atom.", "The carriers' medians are weighted by the heat that each mode carries, and that of the free path needn't be the product of the other two. These medians follow whichever modes still carry the heat, so more scattering can raise them.", "Branches are counted from the lowest at each wavevector.", "The phonons' mesh has 1,377 wavevectors, and a listed mode's share of the heat is that of all its equivalent wavevectors together. The modes nearest Γ also stand for the longer waves that the mesh misses, so their shares, and those of the lowest frequencies, depend on the mesh.", "The grains' walls are taken to scatter every phonon.", "Wavevectors q are in the reciprocal axes of the conventional cell.", "The remaining notes are on the crystal's structure and ground state.", "The gap in r²SCAN is typically 20 to 30% too narrow, by our tests."], "structure": {"cell": {"a": 3.294, "b": 5.771, "c": 5.372}, "sites": [["In", "2a", 0, 0.176, 0], ["Al", "2b", 0.5, 0.3394, 0.4984], ["N", "2a", 0, 0.1893, 0.5937], ["N", "2b", 0.5, 0.3659, 0.1484]], "relaxed_in": "r²SCAN", "starting_structure": "an ordered model of a disordered alloy, made by putting other elements into a structure from the Materials Project or the Crystallography Open Database and relaxing it with the learned potential PET-OMat"}, "values": {"conductivity_W_per_m_K": 30, "conductivity_by_axis_W_per_m_K": {"a": 39, "b": 24, "c": 25}, "isotopically_pure_conductivity_W_per_m_K": 30, "conductivity_in_100_nm_grains_W_per_m_K": 14, "lattice_thermal_diffusivity_mm2_per_s": 10, "isochoric_heat_capacity_MJ_per_m3_K": 2.92, "heat_carriers": {"median_free_path_nm": 150, "median_speed_km_per_s": 3.5, "median_lifetime_ps": 42, "percent_of_heat_capacity_that_carries_half_the_heat": 0.91}, "frequency_below_which_heat_is_carried_cm-1": {"50%": 77, "90%": 277}, "percent_of_heat_by_frequency_cm-1": {"0 to 50": 24, "50 to 100": 42, "100 to 150": 16, "150 to 200": 4, "200 to 250": 2, "250 to 300": 4, "300 to 350": 3, "over 350": 5}, "percent_of_heat_by_branch": {"1": 29, "2": 24, "3": 24, "4": 5, "5": 3, "6": 2, "7 to 24": 14}, "modes_that_carry_the_most_heat": [{"branch": 3, "at": "q = (1/17, 1/9, 1/9)", "equivalent_wavevectors": 8, "frequency_cm-1": 77, "speed_km_per_s": 6.3, "lifetime_ps": 58, "percent_of_heat": 2.7}, {"branch": 3, "at": "q = (0, 1/9, 0)", "equivalent_wavevectors": 2, "frequency_cm-1": 46, "speed_km_per_s": 7.0, "lifetime_ps": 130, "percent_of_heat": 2.5}, {"branch": 1, "at": "q = (0, 0, 1/9)", "equivalent_wavevectors": 2, "frequency_cm-1": 25, "speed_km_per_s": 3.6, "lifetime_ps": 440, "percent_of_heat": 2.3}, {"branch": 3, "at": "q = (1/17, 0, 1/9)", "equivalent_wavevectors": 4, "frequency_cm-1": 63, "speed_km_per_s": 6.6, "lifetime_ps": 74, "percent_of_heat": 2.1}, {"branch": 3, "at": "q = (0, 1/9, 1/9)", "equivalent_wavevectors": 4, "frequency_cm-1": 67, "speed_km_per_s": 6.7, "lifetime_ps": 71, "percent_of_heat": 2.1}, {"branch": 1, "at": "q = (0, 1/9, 1/9)", "equivalent_wavevectors": 4, "frequency_cm-1": 34, "speed_km_per_s": 3.5, "lifetime_ps": 240, "percent_of_heat": 1.9}, {"branch": 1, "at": "q = (1/17, 1/9, 1/9)", "equivalent_wavevectors": 8, "frequency_cm-1": 42, "speed_km_per_s": 3.7, "lifetime_ps": 120, "percent_of_heat": 1.9}, {"branch": 3, "at": "q = (1/17, 1/9, 0)", "equivalent_wavevectors": 4, "frequency_cm-1": 60, "speed_km_per_s": 6.5, "lifetime_ps": 70, "percent_of_heat": 1.9}], "heat_capacity_weighted_anharmonic_linewidth_percent_of_frequency": 0.92, "cubic_forces_at_classical_thermal_displacements_percent_of_harmonic": 20, "four_phonon_percent_of_heat_carrying_phonons_scattering": 8, "tunnelling_percent_of_conductivity": 0}, "ground_state": {"method": "r²SCAN", "program": "dft", "energy_above_hull_meV_per_atom": 39, "magnetic_order": "none"}, "notes_on_the_results": {"notes": ["The conductivity would be 9% higher without four-phonon scattering, and 2% lower in the relaxation-time approximation.", "Our own correction for the longest sound waves, which phono3py's mesh samples poorly, gives 12% of the conductivity.", "A separate calculation of its harmonic spectrum, by frozen waves, found no imaginary mode at its own wavevectors.", "The remaining notes are on the crystal's structure and ground state.", "Another structure of this formula, one from the Materials Project in space group Pna2_1, lies 26 meV per atom below the crystal."]}, "run_times": {"this_property": ["Drawing of randomly displaced supercells: 1 s on 4 vCPUs (Intel Xeon).", "r²SCAN single point, 166 runs: from 8 s (24 atoms, 18 k-points) to 25 s (40 atoms, 12 k-points) on 4 vCPUs, summing to 38 min.", "r²SCAN single point, 16 runs: from 6 s (40 atoms, 15 k-points) to 11 s (40 atoms, 3×3×3 k-mesh) on 16 vCPUs (AMD EPYC), summing to 2.2 min.", "r²SCAN DFPT permittivity and Born charges with their ground state (8 atoms, 144 k-points, further k-points of its own for the field's response): 15 s on 16 vCPUs (AMD EPYC).", "phono3py and FourPhonon, phonon Boltzmann transport with three-phonon scattering and randomly sampled four-phonon processes, after a fit of force constants to given forces (8 atoms, 1,377 three-phonon q-points): 3.5 min on 16 vCPUs (Intel Xeon).", "Together these used 4.1 vCPU-hours."]}}